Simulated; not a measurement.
{"formula": "Lu2MnS4", "space_group": "Fd-3m", "property": "effective masses", "method": {"name": "r²SCAN without spin–orbit coupling or phonons, as the bare bands' conductivity masses, averaged over each edge's carriers at 300 K", "program": "The DFT code and BoltzTraP2 26.3.1", "known_error": "We have no test on magnets, whose masses depend strongly on the functional."}, "notes": ["The distance to the next band is the least at one k-point, among the states within 0.1 eV of the edge.", "The masses are averaged over magnetic domains.", "The moments are held in their order, which a real crystal may have lost at 300 K. Another order, even of nearly the same energy, can halve or double a heavy mass.", "The remaining notes are on the crystal's structure and ground state.", "r²SCAN can choose the wrong magnetic order, or give one to a crystal that really has none."], "caution": "The crystal's structure or ground state is in some doubt; see the notes after the results.", "structure": {"origin_choice": 2, "cell": {"a": 10.899}, "sites": [["Lu", "16c", 0, 0, 0], ["Mn", "8b", 0.375, 0.375, 0.375], ["S", "32e", 0.2453, 0.2453, 0.2453]], "relaxed_in": "r²SCAN", "starting_structure": "a measured one from the Crystallography Open Database"}, "values": {"electron_mass_mₑ": 0.57, "electron_density_of_states_mass_mₑ": 0.54, "effective_density_of_conduction_states_at_300_K_per_cm3": 9.9e+18, "distance_to_the_next_conduction_band_of_its_spin_eV": 0.2, "hole_mass_mₑ": 1.1, "hole_density_of_states_mass_mₑ": 1.7, "effective_density_of_valence_states_at_300_K_per_cm3": 5.7e+19, "distance_to_the_next_valence_band_of_its_spin_eV": 0.0}, "ground_state": {"method": "r²SCAN", "program": "dft", "energy_above_hull_meV_per_atom": 0, "magnetic_order": "antiferromagnetic"}, "notes_on_the_results": {"notes": ["The magnetic cell is twice as large as the crystal's primitive cell. That folds the bands, so the next band can be the same one, brought from another wavevector.", "The remaining notes are on the crystal's structure and ground state.", "Without a U, the gap in r²SCAN of a compound with moments on an open d shell can be several times too narrow."]}, "run_times": {"this_property": ["r²SCAN single point with band energies, 9 runs (28 atoms, 64 k-points, spin-polarised): from 40 s (bands at 26 k-points) to 3.5 min (bands at 160 k-points) on 16 vCPUs (AMD EPYC), summing to 17 min.", "BoltzTraP2, band interpolation and Boltzmann transport (28 atoms, 14 bands, 526 irreducible k-points): 9 s on 4 vCPUs (Intel Xeon).", "Together these used 4.4 vCPU-hours."]}}